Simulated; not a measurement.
{"formula": "Mn7C3", "space_group": "Pnma", "property": "electric field gradients and quadrupole couplings", "method": {"name": "r²SCAN", "program": "dft", "known_error": "In our tests on 74 crystals, none a known magnet or with a U, 83 quadrupole couplings lay typically 10% from the measured ones, but small ones can be far off, and in four salts with nearly degenerate d orbitals Fe's Mössbauer splittings were mostly 1.6 to 3 times too large."}, "notes": ["The gradients are for atoms at rest. Vzz is the tensor's principal value of largest size. A coupling is the size of eQVzz/h, for the isotope's tabulated quadrupole moment Q (Stone, IAEA, INDC(NDS)-0833, 2021). A site's number counts its element's sites in the structure's order.", "The gradients are those of the magnetic state, whose order, uneven filling of the orbitals or slight distortion can give a site a gradient or an asymmetry that the structure's symmetry forbids. Where it makes a site's atoms differ, the largest is given. An NQR line leaves out the hyperfine field of that order, which would split it.", "The remaining notes are on the crystal's structure and ground state.", "r²SCAN can give a metal moments that are too large, or that the real one lacks, and can choose the wrong order.", "r²SCAN's large moments on Mn made several metals' volumes over 5% too large in our tests."], "caution": "Some of these results are doubtful; see the notes after them.", "values": {"sites": {"Mn1": {"Vzz_1e21_V_per_m2": 2.04, "asymmetry": 0.05, "Vzz_axis": "at 64° to its shortest bond (to C)", "isotope": "55Mn", "quadrupole_coupling_size_MHz": 16.3, "highest_NQR_line_MHz": 4.88}, "Mn2": {"Vzz_1e21_V_per_m2": 1.22, "asymmetry": 0.76, "Vzz_axis": "at 53° to its shortest bond (to C)", "isotope": "55Mn", "quadrupole_coupling_size_MHz": 9.76, "highest_NQR_line_MHz": 2.69}, "Mn3": {"Vzz_1e21_V_per_m2": 4.07, "asymmetry": 0.5, "Vzz_axis": "at 76° to its shortest bond (to C)", "isotope": "55Mn", "quadrupole_coupling_size_MHz": 32.5, "highest_NQR_line_MHz": 9.32}, "Mn4": {"Vzz_1e21_V_per_m2": 3.83, "asymmetry": 0.58, "Vzz_axis": "at 62° to its shortest bond (to C)", "isotope": "55Mn", "quadrupole_coupling_size_MHz": 30.6, "highest_NQR_line_MHz": 8.67}, "Mn5": {"Vzz_1e21_V_per_m2": 2.88, "asymmetry": 0.99, "isotope": "55Mn", "quadrupole_coupling_size_MHz": 22.9, "highest_NQR_line_MHz": 6.08}, "C1": {"Vzz_1e21_V_per_m2": 1.42, "asymmetry": 0.45}, "C2": {"Vzz_1e21_V_per_m2": 0.82, "asymmetry": 0.81}}}, "structure": {"cell": {"a": 4.76, "b": 7.096, "c": 12.116}, "sites": [["Mn", "4c", 0.0843, 0.25, 0.1271], ["Mn", "4c", 0.2825, 0.25, 0.6943], ["Mn", "4c", 0.2703, 0.25, 0.9117], ["Mn", "8d", 0.0659, 0.0643, 0.307], ["Mn", "8d", 0.2505, 0.564, 0.0155], ["C", "4c", 0.468, 0.25, 0.0623], ["C", "8d", 0.0475, 0.0262, 0.86]], "relaxed_in": "r²SCAN", "starting_structure": "a measured one from the Crystallography Open Database"}, "ground_state": {"method": "r²SCAN", "program": "dft", "energy_above_hull_meV_per_atom": 86, "magnetic_order": "antiferromagnetic"}, "notes_on_the_results": {"notes": ["By Löwdin's projections, Mn3's d orbitals hold 5.78 electrons, and dxy + dx²−y² − (dxz + dyz)/2 − dz² is −0.04, with z along the axis of Vzz; Mn4's d orbitals hold 5.69 electrons, and dxy + dx²−y² − (dxz + dyz)/2 − dz² is 0.00, with z along the axis of Vzz; Mn5's d orbitals hold 5.71 electrons, and dxy + dx²−y² − (dxz + dyz)/2 − dz² is −0.04, with z along the axis of Vzz. These counts move charge from anions to cations, so they compare only between sites with like neighbours, and to about 0.03 electron. A positive imbalance makes Vzz more positive, but uneven p orbitals, which aren't counted, often outweigh it.", "At C1 and C2, a coarser mesh of k-points may change the gradient by up to a quarter, or by 0.04 × 10²¹ V/m² where it is small.", "Where the asymmetry is near 1, Vzz's sign and axis say little.", "The remaining notes are on the crystal's structure and ground state.", "Its volume ends 8% larger than in the measured structure from which it began, which is beyond the usual error."]}, "run_times": {"this_property": ["r²SCAN single point with electric field gradients, 2 runs (40 atoms, spin-polarised): 3.3 min (120 k-points) and 7.0 min (240 k-points) on 16 vCPUs.", "r²SCAN single point (40 atoms, 210 k-points, spin-polarised): 7.6 min on 16 vCPUs (AMD EPYC).", "Together these used 4.8 vCPU-hours."]}}